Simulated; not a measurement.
{"formula": "C6H6N2O", "space_group": "P2_1/c", "property": "refractive index and optical absorption", "method": {"name": "r²SCAN+rVV10 by independent particles, moved to HSE06's gap, without excitons, local fields, phonons or spin–orbit coupling", "program": "dft", "known_error": "In our tests on three crystals of molecules or rare-gas atoms the refractive index was 6 to 9% too high, partly because their relaxed cells are denser than the measured ones."}, "notes": ["Local fields, which are strong in a molecule or a molecular ion, would lower the index most along its bonds, and can halve the birefringence, though they hardly changed a carbonate's.", "The onsets rest on HSE06's gap, which is too narrow in such crystals, and leave out excitons, which lower a real edge and so take back much of that error, or reverse it. In our two tests, that gap lay 0.3 and 0.4 eV above the measured edge of absorption.", "Coordinates of k are in the reciprocal axes of the conventional cell.", "The remaining notes are on the crystal's structure and ground state.", "In a crystal of molecules, the gap in r²SCAN+rVV10 was typically 35 to 45% narrower than by G₀W₀ in our tests."], "structure": {"cell": {"a": 9.992, "b": 5.662, "c": 9.882, "beta": 100.2}, "sites": [["C", "4e", 0.0877, 0.0691, 0.1735], ["C", "4e", 0.1567, 0.1872, 0.5147], ["C", "4e", 0.1866, 0.5974, 0.66], ["C", "4e", 0.2556, 0.1543, 0.9903], ["C", "4e", 0.2728, 0.5539, 0.5663], ["C", "4e", 0.3776, 0.7279, 0.5411], ["H", "4e", 0.0176, 0.0356, 0.2437], ["H", "4e", 0.1414, 0.0205, 0.46], ["H", "4e", 0.1932, 0.7592, 0.7194], ["H", "4e", 0.3197, 0.1929, 0.9154], ["H", "4e", 0.4082, 0.6517, 0.2408], ["H", "4e", 0.494, 0.4992, 0.1261], ["O", "4e", 0.4094, 0.7569, 0.9251], ["N", "4e", 0.0733, 0.2276, 0.6041], ["N", "4e", 0.433, 0.6354, 0.1458]], "relaxed_in": "r²SCAN+rVV10", "starting_structure": "a measured one from the Crystallography Open Database"}, "values": {"refractive_index_at_long_wavelengths": 1.74, "electronic_permittivity": 3.04, "refractive_index_at_589_nm": 1.78, "refractive_index_at_589_nm_by_polarisation": {"at 46° from a": 1.62, "along b": 1.8, "at 35° from c": 1.91}, "birefringence_at_long_wavelengths": 0.264, "birefringence_at_589_nm": 0.286, "abbe_number": 28, "onset_of_direct_absorption_at_1_per_μm_eV": 4.71, "onset_above_band_gap_eV": 0.09, "onset_of_direct_absorption_at_10_per_μm_eV": 5.19, "direct_absorption_at_589_nm_per_μm": 0, "efficiency_of_an_ideal_solar_cell_0.5_μm_thick_by_direct_absorption_percent": 0.0}, "ground_state": {"method": "r²SCAN+rVV10", "program": "dft", "energy_above_hull_meV_per_atom": 181, "magnetic_order": "none"}, "notes_on_the_results": {"notes": ["Every transition is moved up by 1.20 eV, which makes the least direct gap 4.62 eV, as in HSE06. That is also its band gap.", "The transition across r²SCAN+rVV10's least direct gap, at the zone-boundary point k = (0.5, 0, 0), is forbidden or nearly so: its Kane energy 2|p|²/m is under 0.01 eV. The first transition at that point whose mean Kane energy is 1 eV or more lies 0.75 eV higher.", "Some polarisation reaches 1 per μm at 4.68 eV, and at 4.90 eV all of them do, a spread of 0.22 eV. The first polarisation lies along b and the last nearly perpendicular to the bc plane, 90° apart.", "Up to 12 eV, the mean ε₂, smoothed by 0.1 eV, has 5 peaks, of which the lowest in energy and the most prominent are 3.1 at 5.7 eV, 6.6 at 6.5 eV, 2.1 at 7.7 eV and 1.7 at 8.4 eV.", "The remaining notes are on the crystal's structure and ground state.", "Its volume ends 5% smaller than in the measured structure from which it began. The calculation leaves out thermal and zero-point expansion."]}, "run_times": {"this_property": ["HSE06 single point with band energies (60 atoms, 12 k-points, bands at 7 k-points): 18 s on 16 vCPUs (AMD EPYC).", "r²SCAN+rVV10 single point with independent-particle optics (60 atoms, 32 k-points, 16-point k-mesh for the optics, 230 bands, k·p interpolation between the k-points): 31 s on 16 vCPUs (AMD EPYC).", "r²SCAN+rVV10 single point with independent-particle optics (60 atoms, 32 k-points, 1 k-point for the optics, 82 empty bands): 25 s on 16 vCPUs (AMD EPYC).", "Together these used 20 vCPU-minutes."]}}